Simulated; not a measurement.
{"formula": "Fe2Pd3Cu3", "space_group": "Immm", "property": "plasma frequency and Fermi velocity", "method": {"name": "r²SCAN", "program": "The DFT code and BoltzTraP2 26.3.1", "known_error": "In our tests on 28 metals, its plasma frequencies missed the measured ones by 13% in the median and were mostly too high, most of all in the magnets Fe and FeSn, at 1.7 and 2.6 times the measured."}, "notes": ["BoltzTraP2 interpolated the bands from 6341 irreducible k-points. The sums over the Fermi surface are at 300 K, without spin–orbit coupling. The plasma frequency is Drude's, unscreened. All electrons are taken to have one mean free path λ, which isn't calculated. Correlations that make electrons heavier are left out.", "These are the figures of the magnetic order that is given, and can change much with that order.", "The remaining notes are on the crystal's structure and ground state.", "r²SCAN puts the magnetic metals Cr, Fe and Co too low in energy beside many of their compounds, so one that has been made can seem unstable, most of all where that element is among its competing phases.", "r²SCAN can give a metal moments that are too large, or that the real one lacks, and can choose the wrong order."], "structure": {"cell": {"a": 3.539, "b": 3.818, "c": 15.436}, "sites": [["Fe", "4i", 0, 0, 0.251], ["Pd", "2a", 0, 0, 0], ["Pd", "4j", 0.5, 0, 0.3711], ["Cu", "2c", 0.5, 0.5, 0], ["Cu", "4j", 0.5, 0, 0.1271]], "relaxed_in": "r²SCAN", "starting_structure": "a calculated one from the Alexandria database"}, "values": {"plasma_frequency_eV": 5.35, "rms_fermi_velocity_1e5_m_per_s": 5.38, "resistivity_times_mean_free_path_1e-16_ohm_m2": 11.5, "lowest_plasma_frequency_eV": 4.81, "highest_plasma_frequency_eV": 6.03, "resistivity_times_mean_free_path_along_best_axis_1e-16_ohm_m2": 9.03, "resistivity_times_mean_free_path_along_worst_axis_1e-16_ohm_m2": 16.9, "spin_polarisation_of_current_percent": 46}, "ground_state": {"method": "r²SCAN", "program": "dft", "energy_above_hull_meV_per_atom": 62, "magnetic_order": "ferromagnetic"}, "notes_on_the_results": {"notes": ["The plasma frequency is 6.03 eV along a, 5.13 along b and 4.81 along c, with a root mean square of 5.35.", "The resistivity times λ is 9.03 × 10⁻¹⁶ Ω m² along a, 11.0 along b and 16.9 along c, with a harmonic mean of 11.5.", "The mean plasma frequency is 4.56 eV for the majority spin and 2.79 eV for the minority spin, which add in squares. In these sums the two spins have 0.14 and 0.35 states per eV and atom, with root-mean-square velocities of 8.65 and 3.31 × 10⁵ m/s. With one relaxation time, the current's spin polarisation is 46%, in favour of the majority spin."]}, "run_times": {"this_property": ["r²SCAN single point with band energies, 27 runs (8 atoms, 1,024 k-points, spin-polarised): from 19 s (bands at 128 k-points) to 55 s (bands at 463 k-points) on 16 vCPUs, summing to 15 min.", "BoltzTraP2, band interpolation and Boltzmann transport, 4 runs (8 atoms, 11 bands): from 29 s (128 irreducible k-points) to 50 s (2,312 irreducible k-points) on 4 vCPUs (Intel Xeon), summing to 2.4 min.", "BoltzTraP2, band interpolation and Boltzmann transport (8 atoms, 11 bands, 6,341 irreducible k-points): 2.5 min on 32 vCPUs (AMD EPYC).", "Together these used 5.5 vCPU-hours."]}}